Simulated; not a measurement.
{"formula": "Cd2GeSiAs4", "space_group": "I-4", "property": "point defect", "of": {"defect": "O on As's site"}, "method": {"name": "r²SCAN+rVV10 supercell at one k-point, searched from several starting structures in PBEsol, corrected for its size, and set against HSE06's band edges", "program": "VASP 6.6.1, with our DFT code for the band edges and the permittivity, and pydefect 0.10.1 for the correction", "known_error": "Twenty donors' levels were 0.15 eV from measured ones on average, but the seven deeper than 0.1 eV were 0.4 off and the worst 1.4; formation energies were 0.5 eV off for Schottky and Frenkel pairs, nearly all in halides, and a like calculation of neutral oxygen vacancies was 0.8 eV off."}, "notes": ["Charges from +1 to −1 were calculated, in a supercell of 48 atoms whose images lie 10.9 Å apart. There, at one mean-value k-point, away from Γ, VASP relaxed nine defect structures with PBEsol, and then, with r²SCAN+rVV10, the best at each charge that the defect held. A relaxation stops, often at its first step in the second functional, once it is predicted to gain under 4 meV more in the first or 8 meV in the second, and that gain is counted. One that runs out of steps may have up to 50 meV left. The size correction (after Kumagai and Oba) uses a static permittivity of 14.9 to 15.0 by axis.", "O₂ is taken as no richer than at 1000 K and 1 bar, and all else is at 0 K."], "caution": "Some of these results are doubtful; see the notes after them.", "structure": {"cell": {"a": 5.927, "c": 11.061}, "sites": [["Cd", "2a", 0, 0, 0], ["Cd", "2c", 0, 0.5, 0.25], ["Ge", "2b", 0, 0, 0.5], ["Si", "2d", 0, 0.5, 0.75], ["As", "8g", 0.2158, 0.2557, 0.6278]], "relaxed_in": "r²SCAN+rVV10", "starting_structure": "a calculated one from the Open Quantum Materials Database"}, "values": {"host_band_gap_eV": 1.01, "stable_charges": [1, 0, -1], "transition_levels": [{"charges": "+1/0", "above_valence_band_eV": 0.26, "below_conduction_band_eV": 0.75}, {"charges": "0/-1", "above_valence_band_eV": 0.39, "below_conduction_band_eV": 0.62}], "formation_energy_with_fermi_level_at_valence_band_top_eV": {"+1": 2.27, "0": 2.54, "-1": 2.93}, "formation_energy_with_fermi_level_in_mid_gap_eV": 2.43, "growth_for_these_energies": {"favours_the_defect": "most", "chemical_potentials_from_elements_at_0_K_eV": {"O": -4.47, "As": -0.21}, "in_equilibrium_with": ["elemental Ge", "solid CdGeAs₂ from the Materials Project", "solid Cd₃As₂ from the Materials Project", "solid SiO₂ from the Materials Project"]}, "unpaired_electrons": {"+1": 0, "0": 1, "-1": 0}, "capture_of_a_carrier": {"charge_before": 0, "captures": "electron", "zero_phonon_line_eV": 0.62, "relaxation_energy_eV": 0.41, "mean_phonon_energy_meV": 25, "huang_rhys_factor": 16.3, "classical_barrier_to_nonradiative_capture_eV": 0.03, "emission_peak_if_radiative_eV": null, "emission_width_at_300_K_eV": null}}, "ground_state": {"method": "r²SCAN+rVV10", "program": "our DFT code", "energy_above_hull_meV_per_atom": 0, "magnetic_order": "none"}, "notes_on_the_results": {"notes": ["Aligned by the mean electrostatic potential, HSE06's valence-band top lies 0.16 eV below r²SCAN+rVV10's, and its conduction-band bottom 0.20 eV above r²SCAN+rVV10's, whose gap is 0.65 eV with the supercell's settings. Unless it is said below, a deep level stays put while those edges move, so its depth changes by that edge's shift.", "At a charge of +1, it has 1 Si at 1.68 Å and 1 Ge at 1.93 Å, where As had 1 Si at 2.36 Å, 1 Ge at 2.44 Å and 2 Cd at 2.64 Å (of which 2 Cd are now 3.21 to 3.55 Å away), and lies 0.7 Å off the site. At a charge of 0, with one unpaired electron and 40% of the atoms' spin on one Ge, it has 1 Si at 1.64 Å and 2 Cd at 2.34 to 2.38 Å, where As had 1 Si at 2.36 Å, 1 Ge at 2.44 Å and 2 Cd at 2.64 Å (of which 1 Ge is now 3.06 Å away), and lies 0.7 Å off the site. At a charge of −1, it has 1 Si at 1.63 Å and 2 Cd at 2.32 to 2.35 Å, where As had 1 Si at 2.36 Å, 1 Ge at 2.44 Å and 2 Cd at 2.64 Å (of which 1 Ge is now 2.99 Å away), and lies 0.9 Å off the site.", "At a charge of 0 the defect can capture an electron from the conduction-band bottom, which frees 0.62 eV. The atoms then move, by 3.9 amu^½ Å in mass-weighted distance, and give 0.41 eV to phonons, so the emission peaks at 0.21 eV. Of that relaxation, 0.04 eV is the correction for the cell's size, mostly for the ions' polarisation beyond it. The motion and its forces are only those within the cell. By the forces that set off that motion, the phonons' mean energy is 25 meV, and so the Huang–Rhys factor is 16. That makes the band 0.24 eV wide at half its height in the cold, and 0.36 eV at 300 K. The two states' parabolas cross 0.03 eV up, which is the classical barrier to capture without light. Any error in HSE06's gap passes into these energies. Stiff modes rule the phonons' mean energy, so the Huang–Rhys factor is a lower bound. By these energies so much of what the capture frees goes to phonons that it would hardly give light, so its peak and width are only for information. In our tests in GaN, this method's emission peaks were 0.15 to 0.9 eV too low.", "The charge 0 is stable by only 0.07 eV, which is within this method's error, so it may not be stable at all. Only the nearest neighbours are listed, so longer bonds may be left out.", "The remaining notes are on the crystal's structure and ground state.", "At its size, the gap in r²SCAN+rVV10 is typically 20 to 40% too narrow, by our tests, and can be under half the real one."]}, "run_times": {"this_property": ["Our DFT code, r²SCAN single point, 2 runs (8 atoms): 8 s (4×4×4 k-mesh) and 16 s (200 k-points) on 4 vCPUs (AMD EPYC).", "Our DFT code, r²SCAN single point with band energies, 3 runs (8 atoms): from 13 s (128 k-points, bands at 3 k-points) to 30 s (128 k-points, bands at 97 k-points) on 4 vCPUs (AMD EPYC), summing to 56 s.", "Our DFT code, HSE06 single point with band energies (8 atoms, 75 k-points, bands at 2 k-points): 71 s on 16 vCPUs (AMD EPYC).", "Our DFT code, r²SCAN DFPT Γ-point phonons, permittivity and Born charges with their ground state (8 atoms, 200 k-points, further k-points of its own for the field's response): 2.4 min on 16 vCPUs (AMD EPYC).", "pydefect, finite-size charge corrections, 12 runs: 2 to 3 s each on 4 vCPUs (AMD EPYC), summing to 28 s.", "Its runs, timed or not, include those on the perfect crystal, and any on an element, but not those behind its hull of competing phases."]}}